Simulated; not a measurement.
{"formula": "HfZrTi", "space_group": "P-6m2", "property": "optical response and colour of a metal", "method": {"name": "r²SCAN", "program": "dft", "known_error": "In our tests on 21 metals, its reflectance near 633 nm missed the measured one by 4 percentage points in the median, but by 19 to 28 in copper, TiN and AuAl₂, and in an earlier test by 38 in VN."}, "notes": ["The spectrum is that of independent particles, without local fields or spin–orbit coupling. The free electrons' damping isn't calculated, but taken as 0.1 eV. The transitions between bands are smeared by 0.1 eV, and their lifetimes, which would smooth peaks and dips, are left out.", "A reflectance is a flat surface's at normal incidence, and the colour is that of its mirror reflection in daylight. They and ε are means over polarisations. The film is free-standing and has that mean ε, and the sunlight is AM1.5G. The sphere is far smaller than the wavelength, and a value for a range is a mean over photon energy. The dip is the lowest clear local minimum from 390 to 750 nm, and its place is only rough.", "These are the figures of the magnetic order that is given, and can change much with that order. The plasma energy and colour can be far off if the moments are false.", "The lowest plasmon is taken as the first energy at which ε₁ rises through zero with an ε₂ under 2, or under 5 if that zero is sharp. The strongest peak of energy loss can lie far higher. Over 8 eV ε₁ often grazes zero, so the plasmon can be many eV wide, and another zero could have counted. Its energy hasn't been tested against measurement."], "caution": "The crystal's structure or ground state is in some doubt; see the notes after the results.", "structure": {"cell": {"a": 4.864, "c": 3.057}, "sites": [["Hf", "1a", 0, 0, 0], ["Zr", "1d", "1/3", "2/3", 0.5], ["Ti", "1f", "2/3", "1/3", 0.5]], "relaxed_in": "r²SCAN", "starting_structure": "a calculated one from the Open Quantum Materials Database"}, "values": {"unscreened_plasma_energy_of_free_electrons_eV": 3.13, "polarisation_of_plasmon_and_onset": "none, as they are those of the mean ε", "lowest_plasmon_eV": 8.69, "interband_onset_eV": null, "reflectance_percent": {"450 nm": 56, "550 nm": 59, "633 nm": 57, "650 nm": 57}, "permittivity_at_633_nm": {"ε1": 3.1, "ε2": 26}, "dip_in_reflectance": {"wavelength_nm": 410, "reflectance_percent": 53}, "interband_ε2": {"0.5 eV": 75, "0.75 eV": 59, "1 eV": 42, "1.25 eV": 34, "1.5 eV": 30, "2 eV": 27, "3 eV": 17, "5 eV": 7.4}, "colour_CIELAB": {"L*": 81, "a*": -2, "b*": 2, "C*": 3}, "sunlight_absorbed_by_an_opaque_piece_percent": 40, "daylight_through_a_10_nm_film_percent": 17, "width_of_hyperbolic_range_eV": 0.0, "absorption_of_a_small_sphere_in_water_um2_per_um3": {"400 to 700 nm": 12, "700 to 1350 nm": 4.3}, "mean_interband_ε2_from_800_to_2500_nm": 46}, "ground_state": {"method": "r²SCAN", "program": "dft", "energy_above_hull_meV_per_atom": 47, "magnetic_order": "ferromagnetic", "kind_of_order_is_decided_in_this_method": false}, "notes_on_the_results": {"notes": ["The free electrons' plasma energy is 3.13 eV (3.1 across c and 3.2 along c). The mean ε₁ first rises through zero at 0.34 eV, but with an ε₂ of 101 that is too damped to count as a plasmon. The lowest zero that is sharp, or has little loss, is the plasmon at 8.69 eV. By axis, the lowest plasmons are: none under 8 eV (a zero at 0.27 eV is too damped) across c and 7.97 eV (a zero at 0.80 eV is too damped) along c.", "The mean ε₂ of the transitions between bands is already over 1 at 0.3 eV, the lowest energy that is looked at, so no onset is given. A clear window, in which it stays under 1 just above the plasmon, is looked for only where the plasmon lies under 5 eV.", "At 633 nm, by axis, ε is −1.8 + 27i across c and 13 + 25i along c. Depending on the polarisation, it reflects 59% across c and 53% along c, a contrast of 7 points by the unrounded values.", "The absorption of a small sphere of it in water has no strong, clear peak between 0.5 and 5 eV, but rises to 72 μm² per μm³ by 5 eV. The sphere's plasmon needs ε₁ near −3.5 and a small ε₂.", "From 0.81 eV to 2.37 eV, ε₁ is negative for one polarisation and positive for another, and that is the widest of several such stretches. But to count as hyperbolic it has to be larger in size than ε₂ in both, and no such range is 0.05 eV wide. Within that stretch it comes nearest at 2.15 eV, where ε is −4.6 + 26i across c and 5.6 + 30i along c.", "The remaining notes are on the crystal's structure and ground state.", "Another structure of this formula, one from OQMD in space group P6_3/mmc, lies 31 meV per atom below the crystal.", "The magnetic order is undecided, since the lowest states are too close to rank with confidence. DFT often gives a metal weak moments that the real one lacks, so this one's may not be real."]}, "run_times": {"this_property": ["r²SCAN single point with independent-particle optics (3 atoms, 4,312 k-points, 60 bands, k·p interpolation between the k-points, spin-polarised): 2.9 min on 4 vCPUs (Intel Xeon)."]}}